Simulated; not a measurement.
{"formula": "Zr2TaNbGe2", "space_group": "Immm", "property": "Bader charges", "method": {"name": "r²SCAN, with Bader's analysis of the density", "program": "our DFT code", "known_error": "In our tests on over 100 crystals, our DFT code's and VASP's mean charges of an element differed by 0.01 e in the median, and by about 0.3 e at most, in perchlorates, where our DFT code's match a calculation with all the electrons."}, "notes": ["A Bader charge is not an oxidation state: in a salt it's usually smaller, and in an alloy it also counts how the atoms share the space.", "Our own script averages the atoms' charges, and gives any maximum of the density on a bond between two like atoms of a non-metal or metalloid to those atoms.", "Electrons between the atoms, as in an electride, count as an atom's unless the density has a maximum there.", "The values leave out spin–orbit coupling."], "structure": {"cell": {"a": 3.846, "b": 3.894, "c": 14.927}, "sites": [["Zr", "4i", 0, 0, 0.3234], ["Ta", "2b", 0, 0.5, 0.5], ["Nb", "2d", 0.5, 0, 0.5], ["Ge", "4i", 0, 0, 0.1345]], "relaxed_in": "r²SCAN", "starting_structure": "a calculated one from the Open Quantum Materials Database"}, "values": {"mean_charges_e": {"Zr": 1.38, "Ta": 0.33, "Nb": 0.36, "Ge": -1.72}, "mean_basin_volumes_Å3": {"Zr": 15.9, "Ta": 17.4, "Nb": 16.4, "Ge": 23.1}}, "ground_state": {"method": "r²SCAN", "program": "our DFT code", "energy_above_hull_meV_per_atom": 0, "magnetic_order": "none"}, "run_times": {"this_property": ["Our DFT code, r²SCAN single point with Bader charges (6 atoms, 800 k-points): 33 s on 4 vCPUs (AMD EPYC)."]}}